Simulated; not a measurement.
{"formula": "BaPtBi", "space_group": "P-6m2", "property": "Bader charges", "method": {"name": "r²SCAN+rVV10, with Bader's analysis of the density", "program": "our DFT code", "known_error": "In our tests on over 100 crystals, our DFT code's and VASP's mean charges of an element differed by 0.01 e in the median, and by about 0.3 e at most, in perchlorates, where our DFT code's match a calculation with all the electrons."}, "notes": ["A Bader charge is not an oxidation state: in a salt it's usually smaller, and in an alloy it also counts how the atoms share the space.", "Our own script averages the atoms' charges, and gives any maximum of the density on a bond between two like atoms of a non-metal or metalloid to those atoms.", "Electrons between the atoms, as in an electride, count as an atom's unless the density has a maximum there.", "The values leave out spin–orbit coupling."], "structure": {"cell": {"a": 4.713, "c": 4.791}, "sites": [["Ba", "1a", 0, 0, 0], ["Pt", "1d", "1/3", "2/3", 0.5], ["Bi", "1f", "2/3", "1/3", 0.5]], "relaxed_in": "r²SCAN+rVV10", "starting_structure": "a calculated one, made by putting other elements into a structure from the Materials Project or the Crystallography Open Database and relaxing it with the learned potential PET-OMat"}, "values": {"mean_charges_e": {"Ba": 1.33, "Pt": -1.08, "Bi": -0.25}, "mean_basin_volumes_Å3": {"Ba": 27.6, "Pt": 31.8, "Bi": 32.8}}, "ground_state": {"method": "r²SCAN+rVV10", "program": "our DFT code", "energy_above_hull_meV_per_atom": 10, "magnetic_order": "none"}, "run_times": {"this_property": ["Our DFT code, r²SCAN+rVV10 single point with Bader charges (3 atoms, 14×14×14 k-mesh): 22 s on 4 vCPUs (AMD EPYC)."]}}